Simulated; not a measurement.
{"formula": "BaCrOsO6", "space_group": "P312", "property": "Bader charges", "method": {"name": "r²SCAN, with Bader's analysis of the density", "program": "our DFT code", "known_error": "In our tests on over 100 crystals, our DFT code's and VASP's mean charges of an element differed by 0.01 e in the median, and by about 0.3 e at most, in perchlorates, where our DFT code's match a calculation with all the electrons."}, "notes": ["A Bader charge is not an oxidation state: in a salt it's usually smaller, and in an alloy it also counts how the atoms share the space.", "Our own script averages the atoms' charges, and gives any maximum of the density on a bond between two like atoms of a non-metal or metalloid to those atoms.", "The values leave out spin–orbit coupling.", "The remaining notes are on the crystal's structure and ground state.", "With spin–orbit coupling a gap in r²SCAN is usually too narrow, so it needn't be nearer the real one than the gap without.", "The magnetic orders were compared without spin–orbit coupling, which is strong on Os, and can change which is lowest.", "r²SCAN can choose the wrong magnetic order, or give one to a crystal that really has none."], "caution": "The crystal's structure or ground state is in some doubt; see the notes after the results.", "structure": {"cell": {"a": 5.161, "c": 5.648}, "sites": [["Ba", "1a", 0, 0, 0], ["Cr", "1d", "1/3", "2/3", 0.5], ["Os", "1f", "2/3", "1/3", 0.5], ["O", "6l", 0.3999, 0.0042, 0.6909]], "relaxed_in": "r²SCAN", "starting_structure": "a calculated one from the Alexandria database"}, "values": {"mean_charges_e": {"Ba": 1.72, "Cr": 1.98, "Os": 2.64, "O": -1.06}, "mean_basin_volumes_Å3": {"Ba": 25.4, "Cr": 7.2, "Os": 10.0, "O": 14.6}}, "ground_state": {"method": "r²SCAN", "program": "our DFT code", "energy_above_hull_meV_per_atom": 76, "magnetic_order": "antiferromagnetic"}, "notes_on_the_results": {"notes": ["The remaining notes are on the crystal's structure and ground state.", "Without a U, the gap in r²SCAN of a compound with moments on an open d shell can be several times too narrow."]}, "run_times": {"this_property": ["Our DFT code, r²SCAN single point with Bader charges (18 atoms, 500 k-points, spin-polarised): 52 s on 16 vCPUs (Intel Xeon)."]}}